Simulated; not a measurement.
{"formula": "Cs2Mn3S4", "space_group": "Ibam", "property": "electric field gradients and quadrupole couplings", "method": {"name": "r²SCAN+rVV10", "program": "dft", "known_error": "In our tests on 74 crystals, none a known magnet or with a U, 83 quadrupole couplings lay typically 10% from the measured ones, but small ones can be far off, and in four salts with nearly degenerate d orbitals Fe's Mössbauer splittings were mostly 1.6 to 3 times too large."}, "notes": ["The gradients are for atoms at rest. Vzz is the tensor's principal value of largest size. A coupling is the size of eQVzz/h, for the isotope's tabulated quadrupole moment Q (Stone, IAEA, INDC(NDS)-0833, 2021). A site's number counts its element's sites in the structure's order.", "The gradients are those of the magnetic state, whose order, uneven filling of the orbitals or slight distortion can give a site a gradient or an asymmetry that the structure's symmetry forbids. Where it makes a site's atoms differ, the largest is given. An NQR line leaves out the hyperfine field of that order, which would split it.", "The remaining notes are on the crystal's structure and ground state.", "Without a U, the gap in r²SCAN+rVV10 of a compound with moments on an open d shell can be several times too narrow.", "r²SCAN+rVV10 can choose the wrong magnetic order, or give one to a crystal that really has none."], "caution": "The crystal's structure or ground state is in some doubt; see the notes after the results.", "structure": {"cell": {"a": 5.802, "b": 11.371, "c": 14.058}, "sites": [["Cs", "8j", 0.2331, 0.3797, 0], ["Mn", "4a", 0, 0, 0.25], ["Mn", "8g", 0, 0.262, 0.25], ["S", "16k", 0.2263, 0.1329, 0.1543]], "relaxed_in": "r²SCAN+rVV10", "starting_structure": "a measured one from the Crystallography Open Database"}, "values": {"sites": {"Cs": {"Vzz_1e21_V_per_m2": -4.64, "asymmetry": 0.58, "isotope": "133Cs", "quadrupole_coupling_size_MHz": 0.385, "highest_NQR_line_MHz": 0.079}, "Mn1": {"Vzz_1e21_V_per_m2": -2.26, "asymmetry": 0.35, "Vzz_axis": "along b", "isotope": "55Mn", "quadrupole_coupling_size_MHz": 18.1, "highest_NQR_line_MHz": 5.29}, "Mn2": {"Vzz_1e21_V_per_m2": -1.69, "asymmetry": 0.24, "Vzz_axis": "at 67° to its shortest bond (to S)", "isotope": "55Mn", "quadrupole_coupling_size_MHz": 13.5, "highest_NQR_line_MHz": 4.01}, "S": {"Vzz_1e21_V_per_m2": -2.55, "asymmetry": 0.43, "isotope": "33S", "quadrupole_coupling_size_MHz": 4.28, "highest_NQR_line_MHz": 2.21}}}, "ground_state": {"method": "r²SCAN+rVV10", "program": "dft", "energy_above_hull_meV_per_atom": 0, "magnetic_order": "antiferromagnetic"}, "notes_on_the_results": {"notes": ["By Löwdin's projections, Mn1's d orbitals hold 5.40 electrons, and dxy + dx²−y² − (dxz + dyz)/2 − dz² is −0.04, with z along the axis of Vzz; Mn2's d orbitals hold 5.46 electrons, and dxy + dx²−y² − (dxz + dyz)/2 − dz² is −0.01, with z along the axis of Vzz. These counts move charge from anions to cations, so they compare only between sites with like neighbours, and to about 0.03 electron. A positive imbalance makes Vzz more positive, but uneven p orbitals, which aren't counted, often outweigh it.", "The remaining notes are on the crystal's structure and ground state.", "Only estimates put some other structures of this formula higher, so one may still be lower. They rest partly on a stored DFT result in the DFT code's r²SCAN, shifted by a fit to the scale of the DFT code's r²SCAN+rVV10, and partly on a structure that a learned potential relaxed, and DFT didn't."]}, "run_times": {"this_property": ["r²SCAN+rVV10 single point with electric field gradients (18 atoms, 80 k-points, spin-polarised): 53 s on 16 vCPUs (AMD EPYC).", "r²SCAN+rVV10 single point (18 atoms, 80 k-points, spin-polarised): 50 s on 16 vCPUs (AMD EPYC).", "Together these used 27 vCPU-minutes."]}}